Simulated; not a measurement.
{"formula": "C12H16CoN2O8", "space_group": "Imm2", "property": "refractive index and optical absorption", "method": {"name": "r²SCAN+rVV10 by independent particles, moved to HSE06's gap, without excitons, local fields, phonons or spin–orbit coupling", "program": "dft", "known_error": "We have no test on magnets, and in our tests on 54 other crystals with direct gaps over 1.2 eV, it missed the refractive index measured below the gap by 3% on average."}, "notes": ["The onsets share the error of HSE06's gap. In our tests on 44 magnetic insulators of 3d metals, HSE06 missed the measured gap, mostly an edge of absorption, by 0.7 eV on average, and was usually too wide.", "The remaining notes are on the crystal's structure and ground state.", "Without a U, the gap in r²SCAN+rVV10 of a compound with moments on an open d shell can be several times too narrow.", "r²SCAN+rVV10 can choose the wrong magnetic order, or give one to a crystal that really has none."], "caution": "Some of these results are doubtful; see the notes after them.", "values": {"refractive_index_at_long_wavelengths": 1.71, "electronic_permittivity": 2.91, "refractive_index_at_589_nm": 1.74, "refractive_index_at_589_nm_by_polarisation": {"along a": 1.71, "along b": 1.64, "along c": 1.87}, "birefringence_at_long_wavelengths": 0.194, "birefringence_at_589_nm": 0.238, "abbe_number": 22, "onset_of_direct_absorption_at_1_per_μm_eV": 3.51, "onset_above_band_gap_eV": 0.02, "onset_of_direct_absorption_at_10_per_μm_eV": 3.52, "direct_absorption_at_589_nm_per_μm": 0, "efficiency_of_an_ideal_solar_cell_0.5_μm_thick_by_direct_absorption_percent": 0.8}, "structure": {"cell": {"a": 9.365, "b": 10.174, "c": 7.109}, "sites": [["N", "2a", 0, 0, -0.012], ["N", "2a", 0, 0, 0.381], ["H", "4c", 0.2205, 0, 0.0072], ["H", "4c", 0.2215, 0, 0.3593], ["H", "4d", 0, 0.2572, 0.3971], ["H", "4d", 0, 0.3777, 0.695], ["H", "8e", 0.1454, 0.2106, 0.7952], ["H", "8e", 0.2378, 0.1594, 0.6172], ["Co", "2a", 0, 0, 0.6846], ["C", "4c", 0.1217, 0, 0.0866], ["C", "4c", 0.1219, 0, 0.2818], ["C", "4d", 0, 0.3509, 0.0479], ["C", "4d", 0, 0.3637, 0.3955], ["C", "4d", 0, 0.4313, 0.2251], ["C", "4d", 0, 0.4318, 0.5644], ["O", "8e", 0.1192, 0.3181, 0.9801], ["O", "8e", 0.1518, 0.1443, 0.6949]], "relaxed_in": "r²SCAN+rVV10", "starting_structure": "a measured one from the Crystallography Open Database"}, "ground_state": {"method": "r²SCAN+rVV10", "program": "dft", "energy_above_hull_meV_per_atom": 151, "magnetic_order": "antiferromagnetic"}, "notes_on_the_results": {"notes": ["Every transition is moved up by 1.81 eV, which makes the least direct gap 3.51 eV, as in HSE06. The band gap in HSE06 is 3.49 eV, and without phonons nothing is absorbed between the two.", "The transition across r²SCAN+rVV10's least direct gap is forbidden or nearly so: its Kane energy 2|p|²/m is under 0.01 eV. No transition at that point up to 3.0 eV higher has a mean Kane energy of 1 eV. But absorption is strong just above that gap, so the transition across the least direct gap doesn't describe the edge.", "Some polarisation reaches 1 per μm at 3.51 eV, and each has done so by 4.84 eV. But they don't all reach it at once until 5.12 eV. By axis, it is first reached at 4.81 eV along a, 4.02 eV along b and 3.51 eV along c.", "Up to 11 eV, the mean ε₂, smoothed, has 7 peaks, of which the lowest in energy and the most prominent are 0.42 at 5.3 eV, 6.2 at 7.0 eV, 2.1 at 8.1 eV and 1.8 at 8.6 eV.", "The shift exceeds the gap that it corrects, so the strength of the absorption near the edge is uncertain. Where that absorption is strong, the index is uncertain too, even at long wavelengths. In a magnet one shift for all transitions is crude, and those within an ion's own shell, which colour many such crystals, are missing. Its magnetic order, with its orbitals, has less symmetry than the given structure, and so adds to any difference between polarisations. Domains, or warmth, would average that part out. Local fields would lower the index and the absorption most for light polarised perpendicular to its chains.", "The order of its spins splits polarisations that the given structure makes alike, so the spread of the onsets is unsure, and the birefringence may owe something to that order.", "The remaining notes are on the crystal's structure and ground state.", "In its magnetic order, a distortion strains the crystal by up to 0.4% and shifts atoms by up to 0.01 Å, which is averaged out in the structure that is given."]}, "run_times": {"this_property": ["HSE06 single point with band energies (78 atoms, 12 k-points, bands at 4 k-points, spin-polarised): 2.7 min on 32 vCPUs (AMD EPYC).", "r²SCAN+rVV10 single point with independent-particle optics, 2 runs (78 atoms, 72 k-points, spin-polarised): 4.2 min (1 k-point for the optics, 108 empty bands) and 64 min (184 empty bands) on 16 vCPUs (AMD EPYC).", "Together these used 20 vCPU-hours."]}}